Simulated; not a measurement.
{"formula": "KMnGeF5", "space_group": "C2/c", "property": "electric field gradients and quadrupole couplings", "method": {"name": "r²SCAN+U (U = 1.7 eV on Mn)", "program": "dft", "known_error": "In our tests on 74 crystals, none a known magnet or with a U, 83 quadrupole couplings lay typically 10% from the measured ones, but small ones can be far off, and in four salts with nearly degenerate d orbitals Fe's Mössbauer splittings were mostly 1.6 to 3 times too large."}, "notes": ["The gradients are for atoms at rest. Vzz is the tensor's principal value of largest size. A coupling is the size of eQVzz/h, for the isotope's tabulated quadrupole moment Q (Stone, IAEA, INDC(NDS)-0833, 2021). A site's number counts its element's sites in the structure's order.", "The gradients are those of the magnetic state, whose order, uneven filling of the orbitals or slight distortion can give a site a gradient or an asymmetry that the structure's symmetry forbids. Where it makes a site's atoms differ, the largest is given. An NQR line leaves out the hyperfine field of that order, which would split it.", "The remaining notes are on the crystal's structure and ground state.", "In our tests on five chlorides and bromides, the gap in r²SCAN with a U was up to 1.5 eV too narrow. We have tested no fluoride, whose gap may be several eV too narrow.", "r²SCAN+U can choose the wrong magnetic order, or give one to a crystal that really has none."], "structure": {"cell": {"a": 7.903, "b": 9.429, "c": 7.989, "beta": 114.92}, "sites": [["K", "4e", 0, 0.069, 0.25], ["Mn", "4c", 0.25, 0.25, 0], ["Ge", "4e", 0, 0.4774, 0.25], ["F", "4e", 0, 0.7822, 0.25], ["F", "8f", 0.0672, 0.3288, 0.126], ["F", "8f", 0.2118, 0.0387, 0.0634]], "relaxed_in": "r²SCAN+U (U = 1.7 eV on Mn)", "starting_structure": "a calculated one from the Alexandria database"}, "values": {"sites": {"K": {"Vzz_1e21_V_per_m2": 2.01, "asymmetry": 0.77, "isotope": "39K", "quadrupole_coupling_size_MHz": 2.93, "highest_NQR_line_MHz": 1.6}, "Mn": {"Vzz_1e21_V_per_m2": 3.87, "asymmetry": 0.59, "Vzz_axis": "towards a neighbouring F", "isotope": "55Mn", "quadrupole_coupling_size_MHz": 30.9, "highest_NQR_line_MHz": 8.74}, "Ge": {"Vzz_1e21_V_per_m2": -10.1, "asymmetry": 0.38, "isotope": "73Ge", "quadrupole_coupling_size_MHz": 48.1, "highest_NQR_line_MHz": 7.92}, "F1": {"Vzz_1e21_V_per_m2": 7.48, "asymmetry": 0.05}, "F2": {"Vzz_1e21_V_per_m2": 9.9, "asymmetry": 0.04}, "F3": {"Vzz_1e21_V_per_m2": 3.86, "asymmetry": 0.45}}}, "ground_state": {"method": "r²SCAN+U", "program": "dft", "energy_above_hull_meV_per_atom": 182, "magnetic_order": "antiferromagnetic"}, "notes_on_the_results": {"notes": ["By Löwdin's projections, Mn's d orbitals hold 5.18 electrons, and dxy + dx²−y² − (dxz + dyz)/2 − dz² is +0.02, with z along the axis of Vzz. These counts move charge from anions to cations, so they compare only between sites with like neighbours, and to about 0.03 electron. A positive imbalance makes Vzz more positive, but uneven p orbitals, which aren't counted, often outweigh it."]}, "run_times": {"this_property": ["r²SCAN+U single point with electric field gradients (16 atoms, 144 k-points, spin-polarised): 49 s on 16 vCPUs (Intel Xeon).", "r²SCAN+U single point (16 atoms, 144 k-points, spin-polarised): 48 s on 16 vCPUs (Intel Xeon).", "Together these used 26 vCPU-minutes."]}}